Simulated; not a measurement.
{"formula": "La8Sb5Se", "space_group": "I-4", "property": "plasma frequency and Fermi velocity", "method": {"name": "r²SCAN+rVV10", "program": "The DFT code and BoltzTraP2 26.3.1", "known_error": "In our tests on 28 metals, its plasma frequencies missed the measured ones by 13% in the median and were mostly too high, most of all in the magnets Fe and FeSn, at 1.7 and 2.6 times the measured."}, "notes": ["BoltzTraP2 interpolated the bands from 186 irreducible k-points. The sums over the Fermi surface are at 300 K, without spin–orbit coupling. The plasma frequency is Drude's, unscreened. All electrons are taken to have one mean free path λ, which isn't calculated. Correlations that make electrons heavier are left out."], "values": {"plasma_frequency_eV": 1.83, "rms_fermi_velocity_1e5_m_per_s": 1.87, "resistivity_times_mean_free_path_1e-16_ohm_m2": 29.0, "lowest_plasma_frequency_eV": 1.73, "highest_plasma_frequency_eV": 1.88, "resistivity_times_mean_free_path_along_best_axis_1e-16_ohm_m2": 27.7, "resistivity_times_mean_free_path_along_worst_axis_1e-16_ohm_m2": 31.9}, "structure": {"cell": {"a": 9.551, "c": 9.646}, "sites": [["La", "8g", 0.0712, 0.3209, 0.9452], ["La", "8g", 0.0723, 0.1898, 0.3], ["Sb", "2a", 0, 0, 0], ["Sb", "8g", 0.1207, 0.2467, 0.6247], ["Se", "2c", 0, 0.5, 0.25]], "relaxed_in": "r²SCAN+rVV10", "starting_structure": "a calculated one from the Alexandria database"}, "ground_state": {"method": "r²SCAN+rVV10", "program": "dft", "energy_above_hull_meV_per_atom": 41, "magnetic_order": "none"}, "notes_on_the_results": {"notes": ["The plasma frequency is 1.88 eV in the ab plane and 1.73 along c, with a root mean square of 1.83. On their own k-mesh, these sums have 1.15 states per eV and atom at the Fermi level.", "The resistivity times λ is 27.7 × 10⁻¹⁶ Ω m² in the ab plane and 31.9 along c, with a harmonic mean of 29.0."]}, "run_times": {"this_property": ["r²SCAN+rVV10 single point with band energies, 3 runs (14 atoms, 96 k-points): from 59 s (bands at 32 k-points) to 2.3 min (bands at 186 k-points) on 4 vCPUs, summing to 5.4 min.", "r²SCAN+rVV10 single point with band energies (14 atoms, 96 k-points, bands at 320 k-points): 7 s on one H100 GPU.", "r²SCAN+rVV10 single point with band energies (14 atoms, 96 k-points, bands at 320 k-points): 2.8 min on 16 vCPUs (Intel Xeon).", "BoltzTraP2, band interpolation and Boltzmann transport, 3 runs (14 atoms): from 2 s (6 bands, 32 irreducible k-points) to 3 s (7 bands, 186 irreducible k-points) on 4 vCPUs (Intel Xeon), summing to 7 s.", "Together these used 66 vCPU-minutes and 7 s of an H100."]}}